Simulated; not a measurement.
{"fragment": "HCOOH", "formula": "CH2O2", "covered_by": "(Cp)*, 3 in the cell, or 1.9 a nm²", "abbreviations": {"Cp": "cyclopentadienyl, C5H5"}, "face": "Rh(111)", "about": "Part of a network of reactions for the thermal atomic layer deposition of Rh on itself. The slab was cut from the crystal at rev-vdW-DF2's lattice (a = 3.811 Å), and is 6.6 Å thick, with its lowest 50% of atoms held. In rev-vdW-DF2's tests of this slab with Cl, CO and an adatom, a finer k-mesh than the energies' moved an energy of adsorption by up to 0.01 eV (0.6%), a wider cell (where the site was the same) by 0.04 eV (2.1%), and more held layers by 0.06 eV (3.0%), where the percentages are of those energies' mean size. The clean slab has no moment in rev-vdW-DF2, but r²SCAN+rVV10 has a magnetic state that is 3 meV an atom lower, which isn't used.", "method": "Plane-wave PAW DFT in our DFT code. rev-vdW-DF2 made the structures and vibrations, from starts that learned potentials proposed, and r²SCAN+rVV10, optB88-vdW and RPBE are single points on those structures. optB88-vdW is close kin to rev-vdW-DF2, so their agreement shows little. RPBE has no dispersion, so it binds large fragments too weakly, to the slab and to each other. A star marks what is adsorbed. Energies are electronic, with no zero-point energy unless they say so. PET-MAD ran with D3 dispersion. The slab is Rh100, with its lowest 50 atoms held, in a cell of 1.57 nm² by 25 Å, with a dipole correction. Its k-mesh is 2×2 shifted for structures and 3×3 for energies, which are extrapolated from a Gaussian smearing of 0.2 eV. Each energy had a search for lower electronic states. rev-vdW-DF2's also tested for a magnet, and the other methods have spin only where it found one. In a bond or a structure the slab's atoms are marked (s) and the layer's (l), and z is from the slab's highest atom under the layer alone. Atoms count as bonded within 1.22 times the sum of their covalent radii plus 0.1 Å, and hollows of different stacking aren't told apart. Wavenumbers are with the slab held still, so by the reduced mass the stretch of a bond to one of its atoms is too low, by up to about half where that atom is much the lighter. The layer is held still too, so the stretch of a heavy atom's bond to one of its light atoms can be several times too low. The layer's copies are spectators, and whatever the equation names is added to them. Every structure has that same count, which stay whole on the slab but are arranged anew, and its energy is taken against the layer alone, as its own search arranged it, which needn't be the lowest way. What is added can squeeze the spectators into the rest of a small cell, which can cost more than on a wide face at this coverage. Only a metal atom that is added, bare or in a complex, may bond to spectators, and not if one of its ligands is their like. Any other bond to one counts as another species, and so as another step. Whether such a layer would form, or last at a process's temperature, isn't tested here.", "the_layer_alone_in_rev-vdW-DF2": {"copies_by_their_bonds": {"C to 1 Rh (×5)": 3}}, "known_errors": ["Against 9 binding energies of H, O and small molecules on Ru, Rh and Ir, derived from measurements, the mean absolute error was 0.33 eV (29% of the mean size) in rev-vdW-DF2, 0.49 (43%) in r²SCAN+rVV10, 0.33 (29%) in optB88-vdW and 0.29 (25%) in RPBE. In rev-vdW-DF2, all of them were too strong. RPBE's error is mostly that of NH₃ and two alkanes, which it binds too weakly or not at all. In rev-vdW-DF2, 7 differences between them of over 0.2 eV (0.61 on average) were 25% off, and 100% had the right sign. So rev-vdW-DF2 missed our pass mark (0.2 eV and 25%, with differences under 50% off and 85% right in sign). Trends between faces are barely tested. No measured case had a halogen, a precursor or a large ligand, or was on Mo or a compound.", "That check is of clean faces. Among spectators only two values were checked, water's binding among O on Ru and CO's barrier to burning among O on Rh (with 0.44 of a layer, against the measured 0.5), and the mean absolute error was 0.18 eV (20% of the mean size) in rev-vdW-DF2, 0.33 (37%) in r²SCAN+rVV10, 0.18 (21%) in optB88-vdW and 0.27 (30%) in RPBE. These are too few for a pass.", "A lower arrangement may exist. A fragment that is no step's reactant has seldom had such a start.", "Of 161 random states and tops on covered faces, a search twice as long from another seed found one lower by over 0.1 eV for 29 (18%), by 1.12 eV at most, and only a higher one for 25. It found one for 1 of the 2 that had none.", "In 14 random cases with no spin in the narrower cells, VASP's r²SCAN+rVV10 gave the saddles' heights over their two ends within 0.008 eV of this program's on average (1.0% of their mean size), and 0.04 eV at worst."], "search": "The learned potential PET-MAD relaxed 56 starts, and then 32 changes to the lowest. Some were set aside, as it broke up (2 starts). Another learned potential relaxed the lowest again. DFT relaxed 4 of the proposed structures.", "reaction": "HCOOH(g) → HCOOH*", "its_energy_eV": {"covered": {"rev-vdW-DF2": -0.66, "r²SCAN+rVV10": -0.84, "optB88-vdW": -0.72, "RPBE": 0.07, "range": "0.91 eV, 159% of their mean size (0.18 eV without RPBE)", "signs": "differ, but only by RPBE's"}, "clean": {"rev-vdW-DF2": -0.74, "r²SCAN+rVV10": -0.93, "optB88-vdW": -0.77, "RPBE": -0.09}}, "rise_from_the_clean_face_eV": {"rev-vdW-DF2": 0.08, "r²SCAN+rVV10": 0.09, "optB88-vdW": 0.05, "RPBE": 0.16, "range": "0.11 eV, of values near zero (0.04 eV without RPBE)", "signs": "agree"}, "in_rev-vdW-DF2": {"bonded": "O to 1 Rh", "bonded_on_the_clean_face": "O to 1 Rh", "bonds_to_the_slab_Å": {"O1–Rh(s)": [2.22]}, "own_bonds_Å": {"O1–C2": 1.23, "C2–H3": 1.1, "C2–O4": 1.31, "O4–H5": 1.04}, "bader_charge_e": -0.09, "bader_charges_e": {"O1": -1.12, "C2": 1.56, "H3": 0.08, "O4": -1.11, "H5": 0.51}, "work_function_eV": {"the_layer_alone": 4.02, "with_it": 3.81}, "wavenumbers_cm-1": "63 73 104 145 213 252 659 695 965 1148 1278 1350 1596 2488 2959", "to_the_nearest_spectators_Å": ["O1–H(l) 2.35", "C2–H(l) 3.08", "O4–H(l) 3.43"], "structure_Å": "O1 0.00 0.00 2.15; C2 -0.80 0.42 2.99; H3 -0.58 0.31 4.06; O4 -1.95 1.02 2.77; H5 -2.12 1.09 1.75; Rh(s) -0.12 0.01 -0.07; H(l) 1.30 -1.93 2.45; H(l) -0.11 3.36 2.44; H(l) -5.15 -0.20 2.48"}, "notes": ["Some of the clean face's values are from a cell of another width."], "doubts": ["Some of these results are doubtful; see the notes after them."], "notes_on_the_results": {"doubts": ["In rev-vdW-DF2 1 of 4 starts of HCOOH* didn't stay as they were. The lowest of those became COOH* + H*, 0.52 eV below the given state, which may be short-lived.", "In rev-vdW-DF2 1 of 5 starts of HCOOH* on the clean face didn't stay as they were. The lowest of those became COOH* + H*, 0.43 eV below the given state, which may be short-lived."]}, "run_times": ["a search for a fragment's layers with the learned potential PET-MAD (160 atoms): 1,438 s on 16 vCPUs (AMD EPYC).", "anneals by molecular dynamics, and relaxations with a learned potential, and not DFT (130 atoms): 100 s on one shared H100.", "relaxations with a learned potential, and not DFT, 2 runs (130 to 135 atoms): 1 to 3 s each on one shared H100.", "rev-vdW-DF2 relaxation of a slab in our DFT code, 8 runs (130 to 135 atoms): 118 to 357 s each on 16 vCPUs (AMD EPYC).", "rev-vdW-DF2 single point on a slab in our DFT code, with a search for lower electronic states, 3 runs (130 to 135 atoms): 117 to 1,076 s each on 16 vCPUs (AMD EPYC).", "a search for a fragment's poses with the learned potential PET-MAD (105 atoms): 525 s on 16 vCPUs (AMD EPYC).", "a search for a fragment's poses among spectators with the learned potential PET-MAD (135 atoms): 413 s on 16 vCPUs (AMD EPYC).", "r²SCAN+rVV10 single point on a slab in our DFT code, with a search for lower electronic states, 2 runs (130 to 135 atoms): 287 to 436 s each on 16 vCPUs (AMD EPYC).", "optB88-vdW single point on a slab in our DFT code, with a search for lower electronic states, 2 runs (130 to 135 atoms): 89 to 142 s each on 16 vCPUs (AMD EPYC).", "RPBE single point on a slab in our DFT code, with a search for lower electronic states, 2 runs (130 to 135 atoms): 79 to 145 s each on 16 vCPUs (AMD EPYC).", "rev-vdW-DF2 force constants of an adsorbate by finite differences in our DFT code (135 atoms): 1,565 s on 16 vCPUs (AMD EPYC)."]}